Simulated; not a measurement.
{"series": "Exchange of hydroxide, oxide or water for C₂H₄O₂, to give Ta(V) with n × acetate, at a net charge of 0", "what_changes": "the number of ligands, n", "about": "These values are gathered from the members' own records, and the series may have further members that aren't given here. A pair of members is compared in the methods that have both. The methods disagree on it if two put it in opposite orders, each by more than any stated margin, and it's otherwise too close to tell if one is within that margin. Signs are counted likewise. A percentage is null where the mean size is within the margin. Agreement between methods doesn't show that they're right.", "quantities": [{"quantity": "log₁₀ K of exchange, with 12 outer waters", "methods_and_checks": ["Single points in def2-TZVPD and SMD water, with any CCSD(T) in a local approximation (DLPNO) and near its basis limit, on B3LYP-D4's structures and vibrations of the lowest forms that a learned potential proposed, at 25 °C. Any CCSD(T) has ωB97M-V's outer waters. All methods share their arrangements, which scatter by about 6 kJ/mol a solute, so small differences between members may be chance. We found too few measured constants of this sort to check it. As a rough guide, this is the check of our binding constants. Against 553 binding constants that were measured, or follow from measured constants, ωB97M-V's values with 12 outer waters were 2.5 powers of ten off on average (50% of their mean size), with a mean error of +1.8.", "The local approximation can err more for a metal's oxo ions than for other species. On seven such reactions it was within 0.04 eV of canonical CCSD(T) for four, and off by 1.0, 2.2 and 2.3 powers of ten for the rest, the last being for HMnO₄'s pKa with no outer waters, which it puts at −2.0 against the canonical −4.3 (about 50% off)."], "members": [{"member": "n = 1", "note": "[TaO(OH)₃(H₂O)₂] + C₂H₄O₂ ⇌ [Ta(C₂H₃O₂)(OH)₄(H₂O)] + H₂O.", "ωB97M-V": 1.9, "PBE0-D3(BJ)": 3.0, "r²SCAN-D4": 2.5}, {"member": "n = 2", "note": "[Ta(C₂H₃O₂)(OH)₄(H₂O)] + C₂H₄O₂ ⇌ [Ta(C₂H₃O₂)₂(OH)₃] + 2 H₂O.", "ωB97M-V": -0.4, "PBE0-D3(BJ)": -2.5, "r²SCAN-D4": -1.9, "CCSD(T)": 0.8}]}, {"quantity": "log₁₀ K of exchange, with no outer waters", "methods_and_checks": ["Single points in def2-TZVPD and SMD water, with any CCSD(T) in a local approximation (DLPNO) and near its basis limit, on B3LYP-D4's structures and vibrations of the lowest forms that a learned potential proposed, at 25 °C. Each species' form was chosen by ωB97M-V, allowing for outer waters, and so needn't be its lowest without them, or in another method. We found too few measured constants of this sort to check it. As a rough guide, this is the check of our binding constants. Against 553 binding constants that were measured, or follow from measured constants, ωB97M-V's values with no outer waters were 9.3 powers of ten off on average (185% of their mean size), with a mean error of +9.3.", "The local approximation can err more for a metal's oxo ions than for other species. On seven such reactions it was within 0.04 eV of canonical CCSD(T) for four, and off by 1.0, 2.2 and 2.3 powers of ten for the rest, the last being for HMnO₄'s pKa with no outer waters, which it puts at −2.0 against the canonical −4.3 (about 50% off)."], "members": [{"member": "n = 1", "note": "[TaO(OH)₃(H₂O)₂] + C₂H₄O₂ ⇌ [Ta(C₂H₃O₂)(OH)₄(H₂O)] + H₂O.", "ωB97M-V": 4.5, "PBE0-D3(BJ)": 5.1, "r²SCAN-D4": 5.4, "LC-ωPBE-D3(BJ)": 5.2}, {"member": "n = 2", "note": "[Ta(C₂H₃O₂)(OH)₄(H₂O)] + C₂H₄O₂ ⇌ [Ta(C₂H₃O₂)₂(OH)₃] + 2 H₂O.", "ωB97M-V": 1.0, "LC-ωPBE-D3(BJ)": 0.7, "CCSD(T)": 2.1}]}, {"quantity": "the product's shortest bond from the centre to that ligand, in Å", "methods_and_checks": ["B3LYP-D4 in C-PCM water, with no outer waters. Each species' form was chosen by ωB97M-V, allowing for outer waters, and so needn't be its lowest without them, or in another method."], "members": [{"member": "n = 1", "note": "In [Ta(C₂H₃O₂)(OH)₄(H₂O)].", "B3LYP-D4": 2.101}, {"member": "n = 2", "note": "In [Ta(C₂H₃O₂)₂(OH)₃].", "B3LYP-D4": 2.183}]}]}